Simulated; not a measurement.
{"formula": "Y3Rh7Pt2", "space_group": "R-3m", "property": "relaxed structure and formation energy", "method": {"name": "r²SCAN", "program": "dft", "known_error": "On alloys and other crystals with few anions or none in our tests, it missed measured formation enthalpies by 0.05 eV per atom and volumes by 1.5% on average. Its competing phases and elements may have used any of our builds. Put on one zero, their energies agreed within 0.13 meV per atom in nine of ten, but about one magnetic run in fifty ended in another state."}, "notes": ["A learned potential took the relaxation's first steps, and DFT finished it. No distortion of lower symmetry was looked for, except any that an order of spins or orbitals brings, so the crystal may be unstable against one.", "The values with spin–orbit coupling rest on a further run, with no atom moved. All the others leave it out.", "The hull is built from a list of measured and predicted phases of these elements, in the same method. Most of those were relaxed by a learned potential and then loosely by DFT, which in a few left the potential's cell as it was.", "In our tests the cohesive energies of 22 transition metals missed by 0.4 eV per atom on average, and a compound carries its elements' errors in proportion.", "The states at the Fermi level are averaged over about 0.1 eV.", "A label such as Y1 counts that element's sites, in the structure's order.", "The formation energy is relative to hcp Y (ferromagnetic in r²SCAN, unlike the real metal; the moments lower that metal by about 40 meV per Y atom), fcc Rh and fcc Pt.", "Our list of phases has no other structure of this formula, so none was compared."], "structure": {"cell": {"a": 5.241, "c": 26.245}, "sites": [["Y", "3a", 0, 0, 0], ["Y", "6c", 0, 0, 0.1391], ["Rh", "3b", 0, 0, 0.5], ["Rh", "18h", 0.1658, 0.8342, 0.2495], ["Pt", "6c", 0, 0, 0.3332]], "relaxed_in": "r²SCAN", "before_relaxation": {"source": "a guess, made by putting other elements into a known structure and scaling its cell", "space_group": "R-3m", "cell": {"a": 5.268, "c": 26.407}, "sites": [["Y", "3a", 0, 0, 0], ["Y", "6c", 0, 0, 0.1391], ["Rh", "3b", 0, 0, 0.5], ["Rh", "18h", 0.1659, 0.8341, 0.2498], ["Pt", "6c", 0, 0, 0.333]]}}, "values": {"formation_energy_eV_per_atom": -0.701, "energy_above_hull_meV_per_atom": 18, "cohesive_energy_eV_per_atom": 5.85, "band_gap_eV": 0.0, "states_at_fermi_level_per_eV_per_atom": 0.66, "unenhanced_sommerfeld_coefficient_mJ_per_K2_per_mol_of_atoms": 1.56, "density_g_per_cm3": 10.99, "volume_Å3_per_atom": 17.34, "magnetic_order": "none", "formation_energy_with_spin_orbit_eV_per_atom": -0.695, "band_gap_with_spin_orbit_eV": 0.0, "states_at_fermi_level_with_spin_orbit_per_eV_per_atom": 0.69, "dimensions_of_bonding": 3, "is_polar": false, "nearest_neighbours_Å": {"Rh–Rh": 2.61, "Rh–Pt": 2.66, "Y–Rh": 3.0, "Y–Pt": 3.03}, "neighbours": {"Y1": "6 Pt at 3.03 Å, 12 Rh at 3.42 Å and 2 Y at 3.65 Å", "Y2": "12 Rh (6 at 3.00, 3 at 3.11 and 3 at 3.26 Å) and 4 Y (3 at 3.35 and 1 at 3.65 Å)", "Rh1": "6 Rh at 2.65 Å and 6 Y at 3.11 Å [icosahedron]", "Rh2": "5 Rh (2 at 2.61, 2 at 2.63 and 1 at 2.65 Å), 2 Pt at 2.66 and 2.68 Å and 5 Y (2 at 3.00, 1 at 3.26 and 2 at 3.42 Å) [icosahedron]", "Pt": "6 Rh (3 at 2.66 and 3 at 2.68 Å), 3 Y at 3.03 Å and 3 Pt at 3.03 Å"}, "lowest_mixture_of_other_formulas": [{"formula": "Y3Rh8Pt", "space_group": "R-3m", "share_of_atoms": 0.5, "formation_energy_eV_per_atom": -0.666, "structure_is_by_analogy": true}, {"formula": "YRh2Pt", "space_group": "R-3m", "share_of_atoms": 0.5, "formation_energy_eV_per_atom": -0.774, "structure_is_by_analogy": true}], "energy_above_that_mixture_meV_per_atom": 18}, "notes_on_the_results": {"notes": ["No lower state came from starting with parallel or opposed spins."]}, "run_times": {"relaxation_and_ground_state": ["The learned potential PET-MAD, first guess at the structure, which DFT may not use (12 atoms): 16 s on 4 vCPUs (Intel Xeon).", "r²SCAN single point, 8 runs (12 atoms): from 15 s (200 k-points, light settings) to 36 s (500 k-points) on 4 vCPUs (Intel Xeon), summing to 3.4 min.", "r²SCAN single point, 5 runs (spin-polarised, light settings): from 14 s to 44 s (both of those: 12 atoms, 196 k-points) on 16 vCPUs, summing to 2.3 min.", "r²SCAN relaxation, 2 runs (12 atoms): 8 s (500 k-points, 4 steps) and 10 s (196 k-points, 5 steps) on 16 vCPUs.", "r²SCAN single point with band energies (12 atoms, 256 k-points, bands at 150 k-points): 22 s on 16 vCPUs (Intel Xeon).", "r²SCAN single point with density of states (12 atoms, 108 k-points, 864-point k-mesh for the density of states): 14 s on 16 vCPUs (Intel Xeon).", "r²SCAN+SOC single point with density of states (12 atoms, 108 k-points, 864-point k-mesh for the density of states): 38 s on 16 vCPUs (Intel Xeon).", "Together these used 76 vCPU-minutes."]}}